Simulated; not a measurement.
{"formula": "LaMg2Au4Zn", "space_group": "R-3m", "property": "Bader charges", "method": {"name": "r²SCAN, with Bader's analysis of the density", "program": "our DFT code", "known_error": "In our tests on over 100 crystals, our DFT code's and VASP's mean charges of an element differed by 0.01 e in the median, and by about 0.3 e at most, in perchlorates, where our DFT code's match a calculation with all the electrons."}, "notes": ["Sites are numbered by element in the order of the structure's list, and are given only where an element's atoms differ by 0.05 e or more.", "A Bader charge is not an oxidation state: in a salt it's usually smaller, and in an alloy it also counts how the atoms share the space.", "Our own script averages the atoms' charges, and gives any maximum of the density on a bond between two like atoms of a non-metal or metalloid to those atoms.", "Electrons between the atoms, as in an electride, count as an atom's unless the density has a maximum there.", "The values leave out spin–orbit coupling."], "structure": {"cell": {"a": 4.528, "c": 27.216}, "sites": [["La", "3a", 0, 0, 0], ["Mg", "6c", 0, 0, 0.2351], ["Au", "6c", 0, 0, 0.1315], ["Au", "6c", 0, 0, 0.4004], ["Zn", "3b", 0, 0, 0.5]], "relaxed_in": "r²SCAN", "starting_structure": "a calculated one from the Alexandria database"}, "values": {"mean_charges_e": {"La": 1.69, "Mg": 1.58, "Au": -1.33, "Zn": 0.47}, "charges_of_unlike_sites_e": {"Au1": -1.12, "Au2": -1.54}, "mean_basin_volumes_Å3": {"La": 22.7, "Mg": 6.1, "Au": 28.4, "Zn": 12.5}}, "ground_state": {"method": "r²SCAN", "program": "our DFT code", "energy_above_hull_meV_per_atom": 72, "magnetic_order": "none"}, "run_times": {"this_property": ["Our DFT code, r²SCAN single point with Bader charges (8 atoms, 578 k-points): 27 s on 4 vCPUs (AMD EPYC)."]}}